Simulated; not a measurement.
{"formula": "C16H24N6O10", "space_group": "P-1", "property": "band gap", "method": {"name": "HSE06, without phonons or spin–orbit coupling, but for the values that name the coupling", "program": "dft", "known_error": ""}, "notes": ["Coordinates of k are in the reciprocal axes of the conventional cell."], "structure": {"cell": {"a": 6.383, "b": 7.017, "c": 10.996, "alpha": 77.94, "beta": 77.53, "gamma": 89.76}, "sites": [["C", "2i", 0.0202, 0.4437, 0.0629], ["C", "2i", 0.1881, 0.282, 0.571], ["C", "2i", 0.2012, 0.4781, 0.5761], ["C", "2i", 0.2499, 0.216, 0.4595], ["C", "2i", 0.282, 0.6084, 0.4631], ["C", "2i", 0.3317, 0.3494, 0.3444], ["C", "2i", 0.3492, 0.5502, 0.3472], ["C", "2i", 0.4469, 0.7027, 0.2318], ["H", "2i", -0.0353, 0.1715, 0.0288], ["H", "2i", 0.1271, 0.5733, 0.863], ["H", "2i", 0.1445, 0.5168, 0.093], ["H", "2i", 0.1166, 0.1699, 0.1338], ["H", "2i", 0.1484, 0.525, 0.6648], ["H", "2i", 0.2299, 0.2534, 0.9799], ["H", "2i", 0.2344, 0.0625, 0.46], ["H", "2i", 0.2993, 0.7618, 0.4626], ["H", "2i", 0.3811, 0.829, 0.0199], ["H", "2i", 0.3836, 0.9864, 0.8932], ["H", "2i", 0.415, 0.1364, 0.2451], ["H", "2i", 0.4746, 0.3763, 0.1592], ["O", "2i", 0.046, 0.1987, 0.7874], ["O", "2i", 0.0849, 0.967, 0.6831], ["O", "2i", 0.2894, 0.9075, 0.9704], ["O", "2i", 0.465, 0.8749, 0.2456], ["O", "2i", 0.49, 0.3478, 0.8748], ["N", "2i", 0.1016, 0.14, 0.6881], ["N", "2i", 0.0895, 0.2467, 0.0491], ["N", "2i", 0.3882, 0.2807, 0.2354]], "relaxed_in": "r²SCAN+rVV10", "starting_structure": "a measured one from the Crystallography Open Database"}, "values": {"band_gap_eV": 2.14, "gap_type": "indirect, but nearly direct", "valence_top_at": "zone-boundary point k = (0, 0.5, 0)", "conduction_bottom_at": "zone-boundary point k = (0.5, 0, 0.5)", "least_direct_gap_eV": 2.16, "least_direct_gap_at": "zone-boundary point k = (0, 0.5, 0)", "band_gap_with_spin_orbit_eV": 2.14}, "ground_state": {"method": "r²SCAN+rVV10", "program": "dft", "energy_above_hull_meV_per_atom": 254, "band_gap_eV": 1.37, "magnetic_order": "none"}, "notes_on_the_results": {"notes": ["Spin–orbit coupling doesn't change the gap in r²SCAN on this structure, and so is taken not to change HSE06's.", "The remaining notes are on the crystal's structure and ground state.", "Its volume ends 6% smaller than in the measured structure from which it began. The calculation leaves out thermal and zero-point expansion."]}, "run_times": {"this_property": ["HSE06 single point with band energies (56 atoms, 36 k-points, bands at 4 k-points): 63 s on 32 vCPUs (Intel Xeon).", "r²SCAN single point, 2 runs (56 atoms): 4 s (24 k-points) and 11 s (90 k-points) on 16 vCPUs (AMD EPYC).", "r²SCAN single point with band energies, 3 runs (56 atoms, 24 k-points): from 14 s (bands at 30 k-points) to 35 s (bands at 111 k-points) on 16 vCPUs (Intel Xeon), summing to 74 s.", "r²SCAN+SOC single point with band energies (56 atoms, 24 k-points, with a search for the band edges over many further k-points): 31 s on 16 vCPUs (Intel Xeon).", "Together these used 66 vCPU-minutes.", "Of these, the runs added for a study of the band edges with spin–orbit coupling (methods run: r²SCAN, r²SCAN+SOC) used 32 vCPU-minutes.", "A calculation may also rest on runs that weren't added for it."]}}